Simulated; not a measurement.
{"what": "The passage of one Re atom through monolayer 1T-ZrS₂ with one S vacancy in the upper face.", "series": ["Metals through monolayer 1T-ZrS₂ with one S vacancy in the upper face (the metal changes)", "Re through openings in monolayer 1T-ZrS₂ (the opening changes)", "Re through sheets with one chalcogen vacancy in the upper face (the sheet changes)"], "method": "Plane-wave PAW DFT in our DFT code, with a smooth cutoff about 420 eV, Gaussian smearing of 0.01 eV, a dipole correction and a search for lower electronic states at each minimum and top. Structures, and every value that names no other method, are from r²SCAN+rVV10 on Γ alone, at its own lattice constant. The values of HSE06+rVV10, rev-vdW-DF2, RPBE are single points at those structures, and not their own minima or saddles. HSE06's rVV10 has our DFT code's own fitted damping. RPBE has no dispersion. Each value under energies includes the change that r²SCAN+rVV10 gave on a Γ-centred 3×3 k-mesh. The periodic cell is neutral, with one guest, and the sheet free-standing, with no substrate, metal film or field. Energies are static, with no zero-point or thermal terms, and with collinear spin and no spin–orbit coupling.", "search": "The learned potential PET-MAD-S 1.6 proposed the structures: it dropped the atom on up to ten spots of each face (or of one, where they're alike) and put it at 16 random places in the sheet, all within 2.7 Å of the defect's middle, and relaxed 14 ways through, of which 3 had their minima relaxed in DFT. The minima and tops given here were then relaxed in r²SCAN+rVV10, with every atom free and the cell fixed, the tops by a climbing elastic band. The atom was also dropped into the widest channel in r²SCAN+rVV10 itself. The path is the lowest over all those hops, which may be joined through copies by symmetry. Hops that looked far lower than the highest weren't climbed. No path was tried on which the atom stays behind in place of one of the sheet's, so a lower route may exist.", "lab_check": "The barriers are unchecked, as we found no measured one for a metal's passage through a known opening. Against related measurements, mostly on supported sheets or bulk crystals, r²SCAN+rVV10 missed two of our marks. Taking a top under the free atom's energy plus 0.3 eV as passable, it gave 4 of 5 reported outcomes (3 of them inferred with DFT's help), but not the only one that was blocked, Au at bilayer silica. For K on graphene it gave a binding 46% (0.46 eV) stronger, and a height just over 7% lower, than those on graphite, against marks of 25% and 7%. It met our marks on 6 bond lengths in graphene's holes (1.2% off on average; 4 are EXAFS fits of N-doped carbon powders) and on adatoms' sites and magnetism (5 of 6 right, but not Co's site).", "known_errors": "The search can miss a lower path or minimum. A second one, with other random starts and twice the effort, moved 5 of 58 random cases' barriers by over 0.1 eV: one down by 0.4 eV (53%), and four up by 8 to 14%. Another learned potential led DFT to a barrier over 0.1 eV lower in 2 of 27 (by 4 to 5%), and to such a deeper minimum in 1 of 28 (by 7% of its binding). Cells about twice as large moved 10 barriers by 0.05 eV on average (1.5% of their mean, but 45% of the smallest), and their binding energies by up to 7%, though the cases that depend most on the k-mesh weren't among them. In 4 cases VASP, on the same structures, differed by up to 0.02 eV in the barrier (at most 8%) and up to 0.13 eV in the binding energy (29% of that one).", "definitions": "A minimum counts if the guest has pulled none of the sheet's atoms from its place and lies within 3.5 Å of the defect's axis, or else only where no other was found. A landing is the lowest such one that an atom dropped from that side relaxed into, which can lie within the sheet, or at which the proposed paths stopped at over 1.9 Å from the middle on that side, if the way from there has the same top. A barrier is the path's top over that landing, so it leaves out the energy to get away again afterwards. The binding energy is the free atom's and the empty sheet's, less that of the deepest minimum that counts, which needn't lie on the path. A height is over the sheet's middle plane, as that lies about the atom. The solid metal is hcp Re.", "empty_sheet": {"cell": "Zr16S31", "unstrained_lattice_constant_A": 3.678, "faces_are_alike": false, "widest_straight_channel_radius_to_the_nuclei_A": 2.06, "cell_moment_muB": {"r²SCAN+rVV10": 0.0, "HSE06+rVV10": 0.0, "rev-vdW-DF2": 0.0, "RPBE": 0.0}, "highest_filled_and_lowest_empty_level_from_the_upper_vacuum_eV": {"r²SCAN+rVV10": [-5.3, -5.15], "HSE06+rVV10": [-5.33, -5.0]}, "about": "This is the lowest form that was found from starts near the plain cut. One whose atoms have hopped to other sites could be lower.", "largest_move_as_the_opening_relaxed_A": 0.44}, "free_atom_moment_muB": {"r²SCAN+rVV10": 5.0, "HSE06+rVV10": 5.0, "rev-vdW-DF2": 5.0, "RPBE": 5.0}, "outcome": "A trap lies on the path, out of which the atom has to climb about 1.9 eV in r²SCAN+rVV10, more than the barrier from above.", "energies": {"barrier_from_above_eV": {"r²SCAN+rVV10": 1.3, "HSE06+rVV10": 1.28, "rev-vdW-DF2": 1.15, "RPBE": 1.3}, "barrier_from_below_eV": {"r²SCAN+rVV10": 2.16, "HSE06+rVV10": 2.24, "rev-vdW-DF2": 1.89, "RPBE": 1.97}, "binding_energy_eV": {"r²SCAN+rVV10": 5.21, "HSE06+rVV10": 5.04, "rev-vdW-DF2": 5.29, "RPBE": 4.37}, "top_over_the_free_atom_eV": {"r²SCAN+rVV10": -3.05, "HSE06+rVV10": -2.79, "rev-vdW-DF2": -3.4, "RPBE": -2.39}, "deepest_minimum_over_the_solid_metal_eV": {"r²SCAN+rVV10": 2.75}, "top_over_the_solid_metal_eV": {"r²SCAN+rVV10": 4.91}, "deepest_minimum_over_an_adatom_on_the_perfect_sheet_eV": {"r²SCAN+rVV10": -0.85, "HSE06+rVV10": -1.01, "rev-vdW-DF2": -0.5, "RPBE": -0.51}, "top_over_an_adatom_on_the_perfect_sheet_eV": {"r²SCAN+rVV10": 1.31, "HSE06+rVV10": 1.23, "rev-vdW-DF2": 1.38, "RPBE": 1.46}}, "agreement": {"barrier_from_above": "The 4 functionals span 0.15 eV (12% of r²SCAN+rVV10's value), and agree on the sign.", "binding_energy": "The 4 functionals span 0.92 eV (18% of r²SCAN+rVV10's value), and agree on the sign.", "top_over_the_free_atom": "The 4 functionals span 1.01 eV (33% of r²SCAN+rVV10's value), and agree on the sign."}, "landing_from_above": {"height_A": 1.6, "nearest_neighbours_A": {"S": [2.36, 2.52, 2.56], "Zr": [2.55, 2.86, 2.9]}, "guest_hirshfeld_moment_muB": 0.71, "guest_bader_charge_e": -0.16, "sheet_bonds_opened": ["S–Zr from 2.52 to 3.74 Å"], "largest_move_of_a_sheet_atom_A": 1.01, "cell_moment_muB": {"r²SCAN+rVV10": 1.0, "HSE06+rVV10": 1.0, "rev-vdW-DF2": 1.0, "RPBE": 1.0}, "highest_filled_and_lowest_empty_level_from_the_upper_vacuum_eV": {"r²SCAN+rVV10": [-5.79, -5.04], "HSE06+rVV10": [-6.02, -4.89]}}, "landing_from_below": {"height_A": -1.71, "nearest_neighbours_A": {"S": [2.29, 2.29, 2.29], "Zr": [2.81, 2.81, 2.81]}, "guest_hirshfeld_moment_muB": 1.27, "guest_bader_charge_e": 0.11, "largest_move_of_a_sheet_atom_A": 0.29, "cell_moment_muB": {"r²SCAN+rVV10": 3.0, "HSE06+rVV10": 3.0, "rev-vdW-DF2": 3.0, "RPBE": 3.0}, "about_the_moments": "On the finer k-mesh r²SCAN+rVV10 gives the cell 1.22 μB, so these moments, and the splitting of any levels, come partly from the coarser one.", "highest_filled_and_lowest_empty_level_from_the_upper_vacuum_eV": {"r²SCAN+rVV10": [-5.38, -5.23], "HSE06+rVV10": [-5.42, -5.1]}}, "top_of_the_path": {"height_A": -0.03, "nearest_neighbours_A": {"S": [2.39, 2.41, 2.47], "Zr": [2.41, 2.53, 2.83, 3.27]}, "guest_hirshfeld_moment_muB": 0.45, "guest_bader_charge_e": -0.24, "sheet_bonds_opened": ["S–Zr from 2.59 to 3.71 Å", "S–Zr from 2.54 to 3.08 Å", "S–Zr from 2.54 to 3.94 Å"], "largest_move_of_a_sheet_atom_A": 1.39, "cell_moment_muB": {"r²SCAN+rVV10": 1.0, "HSE06+rVV10": 1.0, "rev-vdW-DF2": 1.0, "RPBE": 1.0}, "highest_filled_and_lowest_empty_level_from_the_upper_vacuum_eV": {"r²SCAN+rVV10": [-5.41, -5.08], "HSE06+rVV10": [-5.6, -4.92]}, "energy_of_bending_the_sheet_alone_eV": 3.78}, "path": {"about": "From above to below, in r²SCAN+rVV10, without the finer mesh. Energies count from the landing from above, and the images' include the smearing's entropy.", "steps": [{"minimum_eV": 0.0, "height_A": 1.6, "nearest_neighbours_A": {"S": [2.36, 2.52, 2.56], "Zr": [2.55, 2.86, 2.9]}}, {"hop": "climbed", "top_eV": 0.23, "images_height_A": [1.6, 1.64, 1.4, 1.02, 1.04], "images_eV": [0.0, -0.08, 0.23, -0.16, -0.02], "images_cell_moment_muB": [1.0, 1.0, 1.0, 1.0, 1.0], "its_dips_relaxed": [{"minimum_eV": -0.49, "height_A": 2.09, "nearest_neighbours_A": {"S": [2.28, 2.3, 2.3], "Zr": [2.82, 2.86, 2.86]}}, {"minimum_eV": -0.17, "height_A": 1.01, "nearest_neighbours_A": {"S": [2.34, 2.4, 2.48, 2.51], "Zr": [2.62, 2.68, 2.98, 3.28]}}]}, {"minimum_eV": -0.02, "height_A": 1.04, "nearest_neighbours_A": {"S": [2.4, 2.41, 2.5, 2.55], "Zr": [2.63, 2.8, 2.87]}}, {"hop": "climbed", "top_eV": 1.26, "images_height_A": [1.04, 0.62, 0.41, 0.33, 0.34, 0.36, -0.03, -0.84], "images_eV": [-0.02, 0.05, 0.94, 0.89, 1.04, 1.13, 1.26, -0.12], "images_cell_moment_muB": [1.0, 1.0, 1.0, 1.0, 1.0, 1.0, 1.0, 1.0], "its_dips_relaxed": [{"minimum_eV": -0.59, "height_A": 1.0, "nearest_neighbours_A": {"S": [2.3, 2.35, 2.38, 2.64], "Zr": [2.54, 2.79, 2.94]}}]}, {"minimum_eV": -0.12, "height_A": -0.84, "nearest_neighbours_A": {"S": [2.28, 2.33, 2.48], "Zr": [2.54, 2.79, 2.98, 3.42]}}, {"hop": "climbed", "top_eV": 0.32, "images_height_A": [-0.84, -1.17, -1.32, -1.14, -1.21, -1.3, -1.37, -1.71], "images_eV": [-0.12, 0.32, 0.19, -0.19, -0.27, -0.23, -0.34, -0.78], "images_cell_moment_muB": [1.0, 1.0, 1.0, 1.0, 1.0, 1.0, 1.0, 3.0]}, {"minimum_eV": -0.78, "height_A": -1.71, "nearest_neighbours_A": {"S": [2.29, 2.29, 2.29], "Zr": [2.81, 2.81, 2.81]}}], "crosses_this_far_from_the_axis_A": 0.8, "higher_paths_tops_eV": [1.49]}, "structures": {"about": "Cartesian positions in Å, from r²SCAN+rVV10, of the guest and of 24 of the sheet's atoms about its way.", "cell": [[14.714, 0.0, 0.0], [-7.357, 12.742, 0.0], [0.0, 0.0, 17.0]], "empty": ["Zr -2.12 1.22 -0.30", "S -1.79 -1.03 -1.42", "Zr -3.71 4.32 0.07", "S -1.84 3.08 1.37", "S -3.85 2.22 -1.59", "Zr 0.00 -2.44 -0.30", "S 1.75 -3.13 1.37", "S 0.00 -4.44 -1.59", "Zr 2.12 1.22 -0.30", "S 3.59 0.05 1.37", "S 1.79 -1.03 -1.42", "Zr 0.00 4.25 0.01", "S 1.84 3.08 1.37", "S 0.00 2.06 -1.42", "S -1.85 5.32 -1.41", "Zr 3.68 -2.12 0.01", "Zr 5.59 1.06 0.07", "S 5.53 -1.05 -1.41", "Zr 3.71 4.32 0.07", "S 3.85 2.22 -1.59", "S 1.85 5.32 -1.41", "S -3.59 0.05 1.37", "Zr -3.68 -2.12 0.01", "S -1.75 -3.13 1.37"], "landing_from_above": ["Re -0.69 1.50 1.11", "Zr -1.68 1.04 -1.19", "S -1.82 -1.38 -1.84", "Zr -3.66 4.28 0.09", "S -1.89 3.46 1.66", "S -3.83 2.35 -1.58", "Zr -0.01 -2.31 -0.32", "S 1.74 -3.06 1.37", "S -0.05 -4.46 -1.41", "Zr 1.68 1.05 -0.43", "S 3.46 0.02 1.30", "S 1.84 -1.17 -1.62", "Zr -0.16 4.05 -0.17", "S 1.44 2.81 1.42", "S 0.25 2.37 -2.18", "S -1.95 5.36 -1.45", "Zr 3.69 -2.11 -0.04", "Zr 5.48 1.05 0.16", "S 5.58 -1.01 -1.36", "Zr 3.53 4.13 0.24", "S 3.77 2.23 -1.38", "S 1.88 5.30 -1.28", "S -2.93 0.28 1.02", "Zr -3.59 -2.12 -0.02", "S -1.71 -3.04 1.42"], "landing_from_below": ["Re 0.00 0.00 -1.85", "Zr -2.01 1.16 -0.26", "S -1.97 -1.14 -1.62", "Zr -3.69 4.29 0.06", "S -1.83 3.08 1.39", "S -3.79 2.19 -1.55", "Zr 0.00 -2.32 -0.26", "S 1.75 -3.12 1.39", "S 0.00 -4.38 -1.55", "Zr 2.01 1.16 -0.26", "S 3.58 0.04 1.39", "S 1.97 -1.14 -1.62", "Zr 0.00 4.23 0.00", "S 1.83 3.08 1.39", "S 0.00 2.28 -1.62", "S -1.87 5.34 -1.39", "Zr 3.66 -2.12 0.00", "Zr 5.56 1.05 0.06", "S 5.56 -1.05 -1.39", "Zr 3.69 4.29 0.06", "S 3.79 2.19 -1.55", "S 1.87 5.34 -1.39", "S -3.58 0.04 1.39", "Zr -3.66 -2.12 0.00", "S -1.76 -3.12 1.39"], "top_of_the_path": ["Re 0.29 0.75 -0.06", "Zr -2.10 1.02 -0.87", "S -1.91 -1.34 -1.81", "Zr -3.88 4.33 -0.32", "S -1.23 2.24 1.20", "S -4.01 2.30 -1.87", "Zr -0.07 -2.06 -0.06", "S 1.73 -3.11 1.51", "S 0.02 -4.23 -1.43", "Zr 2.34 1.34 1.07", "S 4.05 -0.24 1.87", "S 1.83 -0.75 -1.15", "Zr 0.06 4.02 -0.10", "S 1.89 3.61 1.86", "S -0.07 2.22 -1.92", "S -1.80 5.23 -1.42", "Zr 3.61 -2.07 0.06", "Zr 5.63 1.05 0.18", "S 5.45 -0.98 -1.36", "Zr 3.72 4.36 0.25", "S 3.58 2.11 -0.96", "S 1.98 5.20 -1.35", "S -3.64 0.05 1.01", "Zr -3.75 -2.13 -0.28", "S -1.93 -3.03 1.37"]}, "run_times": ["relaxation with r²SCAN+rVV10 in our DFT code (3 atoms): 7 s on 8 vCPUs (AMD EPYC).", "starting structures, relaxed by the learned potential PET-MAD-S 1.6 (47 atoms): 32 s on 4 vCPUs (AMD EPYC).", "r²SCAN+rVV10 relaxations in our DFT code, with searches for lower electronic states, 37 runs (47 to 48 atoms): 45 to 668 s each on 16 vCPUs (AMD EPYC, AMD EPYC 9755, Intel Xeon, Intel Xeon 6975P-C).", "a search for resting places and paths, by the learned potential PET-MAD-S 1.6 (48 atoms): 781 s on 8 vCPUs (AMD EPYC).", "r²SCAN+rVV10 climbing elastic band in our DFT code, with a search for lower electronic states at its top, 12 runs (48 atoms): 436 to 2,215 s each on 16 vCPUs (AMD EPYC, Intel Xeon).", "single points in our DFT code, with searches for lower electronic states, by r²SCAN+rVV10, rev-vdW-DF2, RPBE, 5 runs (1 to 48 atoms): 47 to 554 s each on 16 vCPUs (AMD EPYC, AMD EPYC 9755, Intel Xeon).", "HSE06+rVV10 single point in our DFT code, started from r²SCAN+rVV10's, with searches for lower electronic states, 3 runs (48 atoms): 19 to 25 s each on one H100.", "single points in our DFT code, with searches for lower electronic states, by r²SCAN+rVV10 (47 atoms): 74 s on 16 vCPUs (Intel Xeon).", "HSE06+rVV10 single point in our DFT code, started from r²SCAN+rVV10's, with searches for lower electronic states, 2 runs (1 to 47 atoms): 14 to 37 s each on one H200.", "r²SCAN+rVV10 relaxation of the solid metal in our DFT code (2 atoms): 32 s on 8 vCPUs (AMD EPYC)."]}